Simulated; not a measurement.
{"formula": "Cs3(B12H12)Br", "space_group": "R-3m", "property": "surface energy and band edges", "of": {"face": "(1 0 -1 1)", "terminations": ["half a plane of Cs2Br, with H at 0.82 Å beneath it as cut", "half a plane of Cs2Br, with H at 0.82 Å beneath it as cut"]}, "method": {"name": "r²SCAN on a slab, with HSE06 for the band edges that are marked so", "program": "dft", "known_error": "In our tests on ten faces, ionisation energies were on average 0.4 eV off in HSE06 and 0.8 in r²SCAN, and up to 1.1 and 1.7 too low (MgO), and seven faces' affinities 0.3 and 0.4 eV off on average, and up to 0.9 and 1.2; the surface energy is untested."}, "notes": ["The cut leaves half of one plane on each side, and a face that ends in a whole plane can have very different values.", "The cut breaks 19.1 Cs–H (3.11 to 3.40 Å) and 3.8 Cs–Br (3.62 Å) bonds per nm², besides 5.7 H–Br (3.52 Å) contacts, for the two new faces together.", "The slab's two sides end in the same planes, but their atoms may lie differently, so its energy and stress are their means, and any pair of numbers has one for each.", "The slab is bare and stoichiometric. A learned potential (PET-OMat) chose its cut and starting positions, from which r²SCAN relaxed it, with its middle held. A reconstruction may have been missed.", "The remaining notes are on the crystal's structure and ground state.", "The gap in r²SCAN is typically 20 to 30% too narrow, by our tests."], "caution": "Some of these results are doubtful; see the notes after them.", "structure": {"cell": {"a": 10.498, "c": 11.839}, "sites": [["Cs", "9d", 0.5, 0, 0.5], ["B", "18h", 0.0564, 0.9436, 0.3866], ["B", "18h", 0.0912, 0.9088, 0.5269], ["H", "18h", 0.0966, 0.9034, 0.3067], ["H", "18h", 0.1559, 0.8441, 0.5469], ["Br", "3a", 0, 0, 0]], "relaxed_in": "r²SCAN", "starting_structure": "a calculated one from the Materials Project", "slab": {"atoms": 168, "thickness_A": 21.6, "surface_cell": {"a": 7.23, "b": 14.47, "gamma": 86.9}}}, "values": {"mean_surface_energy_J_per_m2": 0.19, "ionisation_energy_eV": [5.64, 5.64], "electron_affinity_eV": [0.24, 0.25], "ionisation_energy_hse06_eV": [6.15, 6.16], "electron_affinity_hse06_eV": [0.1, 0.11], "mean_tensile_surface_stress_averaged_over_directions_N_per_m": 0.0, "outer_atoms_move_out_from_slab_middle_A": [{"Cs": {"least": -0.39, "greatest": -0.23}, "Br": 0.16}, {"Cs": {"least": -0.41, "greatest": -0.21}, "Br": 0.16}]}, "ground_state": {"method": "r²SCAN", "program": "dft", "energy_above_hull_meV_per_atom": 0, "magnetic_order": "none"}, "notes_on_the_results": {"notes": ["Those differ slightly, which adds to the error of any difference between the runs, and can by itself fail a check.", "Another cut of this face gives 0.26 J/m².", "Another cut of this face, which the learned potential puts about as low or lower, wasn't calculated to the end or failed a check."]}, "run_times": {"this_property": ["The learned potential PET-OMat, first guess at the structure, which DFT may not use (28 atoms): 9 s on 4 vCPUs (AMD EPYC).", "The learned potential PET-OMat, screening and relaxations of candidate slabs, 4 runs: from 89 s (at most 128 atoms, 1 face) to 5.8 min (at most 128 atoms, 10 faces) on 16 vCPUs, summing to 14 min.", "r²SCAN relaxation in a fixed cell, 8 runs (cell with vacuum): from 29 s (112 atoms, 6 k-points, 5 steps) to 2.9 min (168 atoms, 6 k-points, 5 steps) on 16 vCPUs, summing to 8.8 min.", "r²SCAN single point, 16 runs: from 5 s (56 atoms, 24 k-points) to 84 s (140 atoms, 6 k-points, cell with vacuum) on 16 vCPUs, summing to 12 min.", "r²SCAN single point, 3 runs (28 atoms): from 19 s (30 k-points) to 21 s (36 k-points) on 4 vCPUs (Intel Xeon), summing to 60 s.", "r²SCAN single point with band energies, 4 runs (cell with vacuum): from 77 s (84 atoms, 9 k-points, bands at 17 k-points) to 5.7 min (168 atoms, 6 k-points, bands at 17 k-points) on 16 vCPUs (Intel Xeon), summing to 11 min.", "r²SCAN single point with band energies (28 atoms, 3×3×3 k-mesh, bands at 1 k-point): 10 s on 4 vCPUs (Intel Xeon).", "HSE06 single point with band energies (28 atoms, 3×3×3 k-mesh, bands at 3 k-points): 21 s on 16 vCPUs (Intel Xeon).", "HSE06 single point, 4 runs (cell with vacuum): from 32 s (112 atoms, 2 k-points) to 3.6 min (112 atoms, 4 k-points) on 16 vCPUs, summing to 7.0 min.", "r²SCAN single point, 2 runs (84 atoms, cell with vacuum): 72 s (9 k-points) and 6.8 min (64 k-points) on 16 vCPUs (Intel Xeon).", "Together these used 17 vCPU-hours.", "These runs were for 5 cuts of its faces together."]}}